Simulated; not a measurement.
{"step": "SiF2* → SiF* + F*", "face": "Pt(111)", "about": "Part of a network of reactions for the thermal atomic layer deposition of Pt on itself. The slab was cut from the crystal at rev-vdW-DF2's lattice (a = 3.954 Å), and is 6.8 Å thick, with its lowest 50% of atoms held. In rev-vdW-DF2's tests of this slab with Cl, CO and an adatom, a finer k-mesh than the energies' moved an energy of adsorption by up to 0.02 eV (1.5%), a wider cell (where the site was the same) by 0.03 eV (1.7%), and more held layers by 0.04 eV (2.7%), where the percentages are of those energies' mean size.", "method": "Plane-wave PAW DFT in our DFT code. rev-vdW-DF2 made the structures and vibrations, from starts that learned potentials proposed, and r²SCAN+rVV10, optB88-vdW and RPBE are single points on those structures. optB88-vdW is close kin to rev-vdW-DF2, so their agreement shows little, and RPBE has no dispersion, so it binds large fragments too weakly. A star marks what is adsorbed. Each fragment is alone in its cell on a clean face, where a film that grows is crowded and rough. Energies are electronic, with no zero-point energy unless they say so. The slab is Pt76, with its lowest 38 atoms held, in a cell of 1.29 nm² by 22.5 Å, with a dipole correction. Its k-mesh is 2×2 shifted for structures and 3×3 shifted for energies, which are extrapolated from a Gaussian smearing of 0.2 eV. Each energy had a search for lower electronic states. rev-vdW-DF2's also tested for a magnet, and the other methods have spin only where it found one. Wavenumbers are with the slab held still, so by the reduced mass the stretch of a bond to one of its atoms is too low, by up to about half where that atom is much the lighter. Reactants and products are each at their lowest found, and apart, from runs that aren't among those timed here. Free molecules and solids were relaxed in rev-vdW-DF2 too, in cells and meshes of their own, and each method has one cutoff for them and the slab. Atoms count as bonded within 1.22 times the sum of their covalent radii plus 0.1 Å, and hollows of different stacking aren't told apart.", "search": "The learned potential PET-MAD began 18 scans and 40 guesses with the bonds half made, and refined the lowest, which it also tried at 24 other places. Another learned potential climbed from 32 copies of the lowest tops. DFT tried 3 of the lowest paths, and a lower one may exist. Moves between sites and conformers are taken to be faster than the step. One calculator jumped between all these structures, which is the likely cause of any warning on its trajectory's energy.", "known_errors": ["Against 15 barriers of small molecules on Ru, Rh, Ir and NiAl, derived from measurements (three are those of functionals that match molecular beams, one of them RPBE), the mean absolute error was 0.41 eV (46% of the mean size) in rev-vdW-DF2, 0.50 (55%) in r²SCAN+rVV10, 0.35 (39%) in optB88-vdW and 0.16 (18%) in RPBE. On average rev-vdW-DF2 put the 7 from the gas 0.56 eV (77%) too low, the 5 splittings on the surface 0.29 eV (31%) too low and the 3 recombinations 0.28 eV (22%) too high. In rev-vdW-DF2, 29 differences between them of over 0.2 eV (0.87 on average) were 58% off, and 86% had the right sign. So rev-vdW-DF2 missed our pass mark (0.2 eV and 25%, with differences under 50% off and 85% right in sign). RPBE met it. Trends between faces are barely tested. No measured case had a halogen, a precursor or a large ligand, or was on Mo or a silicide.", "A random 162 steps were searched again on PET-MAD alone, about three times as hard and from another seed. In rev-vdW-DF2 its top was over 0.1 eV lower (about 14% of a typical barrier) in 24, and that much higher in 11. Only 10 of the lower ones were converged saddles that lead to the products, and those were at most 0.5 eV lower.", "As a test of the program alone, VASP made r²SCAN+rVV10 single points on the same structures for 1099 steps of smaller fragments without spin. Its barriers differed from our DFT code's by a mean 0.004 eV (0.6% of their mean size), and by at most 0.03."], "outcome": "The top is a saddle that was converged on DFT's forces, with a negative curvature along its mode. DFT relaxations from its two sides gave the structures before and after it. Those could stop at 0.05 eV/Å, so either may be a shelf and no true minimum.", "top_above_the_reactants_eV": {"rev-vdW-DF2": 1.63, "r²SCAN+rVV10": 1.64, "optB88-vdW": 1.69, "RPBE": 1.73, "range": "0.10 eV, 6% of their mean size (0.06 eV without RPBE)"}, "top_above_the_free_molecule_eV": {"rev-vdW-DF2": -1.68, "r²SCAN+rVV10": -2.33, "optB88-vdW": -1.59, "RPBE": -1.03, "range": "1.30 eV, 78% of their mean size (0.74 eV without RPBE)", "signs": "agree"}, "reaction_energy_eV": {"rev-vdW-DF2": 1.65, "r²SCAN+rVV10": 1.62, "optB88-vdW": 1.72, "RPBE": 1.71, "range": "0.10 eV, 6% of their mean size (0.10 eV without RPBE)", "signs": "agree"}, "rates": {"about": "By transition-state theory, at kT/h over the highest in free energy of the top and the two sides, with no tunnelling, diffusion or count of equivalent paths. Where two fragments meet, a constant is per site, and is to be multiplied by both coverages. The adsorbate's atoms vibrate harmonically on a rigid slab, with imaginary modes and those under 50 cm⁻¹ raised to that, which understates the entropy of what is loosely bound.", "°C": [200, 300, 400], "forward": {"rev-vdW-DF2_zero_point_change_to_the_top_eV": -0.03, "rev-vdW-DF2_prefactor_over_the_top_at_300_°C_per_s": "2.7e+12", "log10_rate_constant_per_s": {"rev-vdW-DF2": [-4.7, -1.6, 0.5], "r²SCAN+rVV10": [-4.7, -1.7, 0.4], "optB88-vdW": [-5.2, -2.1, 0.1], "RPBE": [-5.7, -2.5, -0.3], "range": [1.0, 0.9, 0.8], "range_without_RPBE": [0.5, 0.5, 0.4]}}, "backward": {"rev-vdW-DF2_zero_point_change_to_the_top_eV": -0.01, "rev-vdW-DF2_prefactor_over_the_top_at_300_°C_per_s": "2.2e+12", "log10_rate_constant_per_s": {"rev-vdW-DF2": [12.6, 12.5, 12.5], "r²SCAN+rVV10": [12.3, 12.3, 12.3], "optB88-vdW": [12.7, 12.7, 12.6], "RPBE": [12.2, 12.2, 12.3], "range": [0.5, 0.5, 0.3], "range_without_RPBE": [0.4, 0.4, 0.3]}}, "from_the_gas": {"about": "Of an ideal gas that is trapped at every collision, and then either leaves or takes this step, on 15 sites a nm².", "collisions_per_site_and_s_at_10_Pa": [9900.0, 9000.0, 8300.0], "log10_chance_per_collision": {"rev-vdW-DF2": [0.0, 0.0, 0.0], "r²SCAN+rVV10": [0.0, 0.0, 0.0], "optB88-vdW": [0.0, 0.0, 0.0], "RPBE": [0.0, 0.0, 0.0], "range": [0.0, 0.0, 0.0], "range_without_RPBE": [0.0, 0.0, 0.0]}}}, "in_rev-vdW-DF2": {"apart": {"SiF2*": "Si to 2 Pt", "F*": "F to 1 Pt", "SiF*": "Si to 3 Pt"}, "along_the_path": {"before": {"eV_against_the_top_on_the_structures_mesh": -1.63, "parting_F1–Si2_Å": 1.6, "bonded": "Si to 2 Pt"}, "top": {"eV_against_the_top_on_the_structures_mesh": 0.0, "parting_F1–Si2_Å": 2.81, "bonded": "F to 1 Pt; Si to 3 Pt"}, "after": {"eV_against_the_top_on_the_structures_mesh": 0.0, "parting_F1–Si2_Å": 3.13, "bonded": "F to 1 Pt; Si to 3 Pt"}}, "at_the_top": {"bonds_to_the_slab_Å": {"F1–Pt(s)": [2.01], "Si2–Pt(s)": [2.29, 2.29, 2.34]}, "own_bonds_Å": {"Si2–F3": 1.58}, "bader_charge_e": 0.79, "bader_charges_e": {"F1": -0.58, "Si2": 2.2, "F3": -0.83}, "work_function_eV": {"clean": 5.95, "with_it": 6.23}, "d_band_centre_of_the_bonded_atoms_when_clean_eV": -2.18, "largest_move_of_a_slab_atom_Å": 0.14, "wavenumbers_cm-1": "25i 108 110 120 220 286 292 433 925", "structure_Å": "F1 0.00 0.00 2.05; Si2 1.65 -2.22 1.62; F3 1.70 -2.28 3.20; Pt(s) -0.23 0.30 0.07; Pt(s) 0.03 -2.57 0.05; Pt(s) 2.72 -3.68 0.13; Pt(s) 2.44 -0.77 0.05"}}, "notes": ["No barrier was sought between the gas and its adsorbed state."], "run_times": ["a search for a fragment's poses with the learned potential PET-MAD (79 atoms): 403 s on 16 vCPUs (Intel Xeon).", "a search for a step's saddles with the learned potential PET-MAD (79 atoms): 674 s on 16 vCPUs (Intel Xeon).", "rev-vdW-DF2 search for a saddle and its ends in our DFT code, with the learned potential PET-MAD choosing the steps, 2 runs (79 atoms): 549 to 604 s each on 16 vCPUs (AMD EPYC).", "rev-vdW-DF2 relaxation of a slab in our DFT code (76 atoms): 85 s on 16 vCPUs (Intel Xeon).", "rev-vdW-DF2 single point on a slab in our DFT code, with a search for lower electronic states, 3 runs (76 to 79 atoms): 46 to 738 s each on 16 vCPUs (AMD EPYC, Intel Xeon).", "r²SCAN+rVV10 single point on a slab in our DFT code, with a search for lower electronic states, 2 runs (76 to 79 atoms): 208 to 252 s each on 16 vCPUs (AMD EPYC).", "optB88-vdW single point on a slab in our DFT code, with a search for lower electronic states, 2 runs (76 to 79 atoms): 71 to 77 s each on 16 vCPUs (AMD EPYC, Intel Xeon).", "RPBE single point on a slab in our DFT code, with a search for lower electronic states, 2 runs (76 to 79 atoms): 71 to 78 s each on 16 vCPUs (AMD EPYC).", "searches for saddles and their ends with a learned potential, and not DFT (79 atoms): 11 s on one shared H100.", "rev-vdW-DF2 force constants of an adsorbate by finite differences in our DFT code (79 atoms): 671 s on 16 vCPUs (Intel Xeon)."]}